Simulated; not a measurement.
{"material": "amorphous Ga₁₂As₁₀Ge₆Se₇₂", "family": "infrared chalcogenide glasses", "design": {"base": "Se", "second": "Ge", "second_percent": 6, "third": "Ga", "third_percent": 12, "fourth": "As", "fourth_percent": 10}, "nominal_atomic_percent": {"As": 10.0, "Ga": 12.0, "Ge": 6.0, "Se": 72.0}, "method": "One cell of this glass. A learned potential (a NEP) made a melt of about 100 atoms at 1400 K. The DFT code then cooled it on r²SCAN+rVV10's own forces, from 1200 to 300 K at 14 K/ps under 0.3 GPa, at Γ, with large-core PAW datasets, a cutoff of 300 eV, a smearing of 0.15 eV, steps of 10 fs and a loose convergence of the electrons. It then relaxed the atoms and the volume at 0 K, with its usual datasets. One cell's values scatter about the glass's. The load was chosen to bring six trial glasses near their measured densities when a learned potential cooled them. So fast a quench leaves more disorder than a real glass has, and the composition may really crystallise or unmix. The DFT code calculated the cells in r²SCAN+rVV10 at Γ, without spin. A cell counts as relaxed if no force is over 0.15 eV/Å. A learned potential proposes how the ions follow a strain or a field, and directions in which it slides are pinned. That can leave one cell's modulus a fifth too high. The moduli are Voigt's averages, an upper bound. Neighbours are counted within 0.4 Å of the sum of their covalent radii but not across four-membered rings, and their means are over the atoms. The mean bond length averages each kind of bond's median. The formation energy is from the elements' crystals, in the same build and at the same cutoff but on their own k-meshes, with no correction. The electrons' responses are plain r²SCAN's. ε∞ and the Born charges are by perturbation theory, on a shifted 2×2×2 mesh. The spectrum is the DFT code's, of independent electrons on a 2×2×2 mesh, with the empty bands raised by HSE06's shift. Tauc's line is fitted where α is 100,000 to 400,000 per cm. The index is at 1550 nm, from that spectrum alone. The index leaves out the defects' absorption, below the Tauc gap or under 0.25 eV in r²SCAN. From that cut up to the foot of the range of Tauc's fit, or to 0.2 eV above the cut if that is higher, ε₂ is capped by a curve of Tauc's form, (1 − cut/E)², which is scaled to meet the spectrum there, so that ε₂ falls to zero with no step. That shape is a choice. The cut, and the share of ε₂ that the cap keeps, are the whole glass's. A nearly gapless cell's index can be a fifth from the others'.", "check_against_measurements": "None of these values has been checked against measurements.", "atoms_in_the_cell": {"As": 10, "Ga": 12, "Ge": 6, "Se": 72}, "density_g_per_cm3": 4.433, "youngs_modulus_gpa": null, "mean_coordination": 2.58, "mean_bond_length_angstrom": 2.404, "formation_energy_ev_per_atom": -0.185, "static_dielectric_constant": 10.891, "refractive_index": 2.667, "tauc_gap_ev": 1.686, "bulk_modulus_gpa": null, "shear_modulus_gpa": null, "electronic_dielectric_constant": 7.351, "hse06_gap_between_levels_at_gamma_ev": 1.875, "failures": [], "structure_relaxed_by_dft": {"cubic_cell_side_angstrom": 14.239, "positions_angstrom": {"As": [[7.32, 2.407, 13.435], [13.067, 8.683, 13.059], [10.4, 2.32, 5.572], [4.496, 12.146, 9.437], [4.764, 11.274, 5.58], [5.993, 4.591, 7.079], [6.312, 8.377, 10.382], [8.214, 13.568, 12.242], [11.17, 3.378, 9.956], [9.302, 6.189, 10.45]], "Ga": [[2.421, 6.964, 8.861], [3.201, 8.087, 12.466], [2.553, 7.763, 5.442], [12.473, 6.818, 9.15], [12.214, 6.009, 1.21], [10.18, 8.263, 6.404], [2.195, 9.401, 1.317], [9.325, 5.141, 6.862], [3.473, 2.991, 8.425], [12.148, 11.465, 6.293], [0.244, 3.523, 8.24], [7.99, 0.186, 1.583]], "Ge": [[6.836, 11.579, 8.777], [13.841, 0.473, 6.212], [0.191, 10.039, 5.065], [0.326, 11.949, 13.714], [7.394, 7.243, 4.961], [5.503, 0.883, 10.195]], "Se": [[11.228, 14.009, 9.782], [5.472, 8.103, 3.847], [6.396, 5.047, 4.74], [9.341, 10.112, 13.586], [7.911, 3.986, 0.972], [14.117, 0.871, 0.623], [5.041, 9.566, 12.039], [5.726, 10.402, 3.55], [3.62, 2.601, 0.219], [5.975, 5.324, 0.793], [9.934, 6.623, 0.687], [8.973, 12.394, 2.302], [8.07, 1.124, 5.481], [12.788, 3.712, 1.325], [0.066, 7.757, 6.137], [4.779, 2.618, 6.455], [13.316, 4.647, 10.084], [8.445, 13.301, 8.058], [6.68, 10.378, 6.744], [5.499, 13.418, 4.683], [2.561, 6.02, 3.817], [0.982, 9.046, 11.544], [12.772, 13.531, 13.822], [9.818, 4.366, 4.61], [2.117, 13.039, 0.534], [10.717, 10.171, 7.65], [11.671, 13.814, 6.395], [14.065, 10.0, 0.817], [4.785, 14.186, 8.127], [10.8, 8.835, 0.697], [7.351, 1.74, 3.325], [0.316, 14.046, 4.049], [13.573, 6.486, 13.475], [10.726, 2.725, 1.832], [0.322, 5.387, 3.85], [8.033, 3.566, 8.05], [7.906, 0.961, 10.53], [8.025, 7.265, 7.3], [11.192, 1.224, 3.562], [4.728, 13.305, 11.537], [12.289, 1.513, 10.975], [0.686, 2.054, 12.885], [1.119, 13.919, 7.88], [12.444, 10.628, 4.031], [2.88, 6.202, 11.028], [7.795, 10.887, 0.918], [3.519, 11.115, 0.32], [9.441, 8.068, 4.122], [1.633, 3.874, 13.872], [11.043, 7.888, 10.714], [2.108, 4.906, 7.583], [2.269, 1.097, 3.849], [4.472, 3.904, 1.912], [10.1, 4.377, 11.857], [7.628, 7.008, 11.945], [10.323, 12.618, 11.433], [13.179, 7.187, 3.103], [6.021, 0.621, 0.236], [2.233, 9.839, 3.864], [11.539, 6.186, 7.027], [9.335, 1.028, 13.743], [0.304, 11.352, 7.019], [3.79, 8.25, 7.404], [3.756, 13.668, 3.144], [0.626, 11.37, 11.419], [0.208, 8.214, 8.523], [8.016, 10.108, 10.239], [2.948, 7.341, 0.486], [8.459, 12.951, 5.728], [1.532, 1.684, 9.217], [13.546, 2.827, 6.185], [4.799, 3.122, 10.439]]}}, "notes_on_the_results": {"why_null": "Values of youngs_modulus_gpa, bulk_modulus_gpa and shear_modulus_gpa that aren't known to be sound are left out."}, "run_times": ["melt and quench on a learned NEP in LAMMPS, and an anneal on PET-MAD-S 1.6, of which only 4 hot melts are used here, 6 runs (100 atoms): 693 to 1,139 s each on 4 vCPUs (AMD EPYC, Intel Xeon).", "r²SCAN+rVV10 dynamics in the DFT code, for one of a quench's four stages, 16 runs (100 atoms): 205 to 269 s each on one H100.", "r²SCAN+rVV10 relaxation, 4 runs (100 atoms): 118 to 188 s each on 8 vCPUs (Intel Xeon).", "r²SCAN optical spectrum and HSE06 levels in the DFT code, 4 runs (100 atoms): 130 to 395 s each on 16 vCPUs (AMD EPYC, Intel Xeon).", "r²SCAN+rVV10 elastic constants in the DFT code, with the ions' moves proposed by the learned potential PET-MAD-S 1.6, 4 runs (100 atoms): 185 to 403 s each on 16 vCPUs (AMD EPYC, Intel Xeon).", "r²SCAN response to a field in the DFT code, 4 runs (100 atoms): 20 to 22 s each on one H100.", "r²SCAN+rVV10 force constants in the DFT code, along moves proposed by the learned potential PET-MAD-S 1.6, 4 runs (100 atoms): 109 to 228 s each on 16 vCPUs (AMD EPYC, Intel Xeon)."]}